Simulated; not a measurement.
{"formula": "Cs3Bi2I3Cl6", "space_group": "P-3m1", "property": "electric field gradients and quadrupole couplings", "method": {"name": "r²SCAN+rVV10", "program": "dft", "known_error": "In our tests on 74 crystals, 83 quadrupole couplings of various elements lay typically 10% from the measured ones, and within 25% four times in five, though small ones can be far off."}, "notes": ["The gradients are for atoms at rest. Vzz is the tensor's principal value of largest size. A coupling is the size of eQVzz/h, for the isotope's tabulated quadrupole moment Q (Stone, IAEA, INDC(NDS)-0833, 2021, and for Bi arXiv:2503.19488). A site's number counts its element's sites in the structure's order. The gradients are calculated with harder PAW data than usual, which can change the gradients at elements other than Bi by about a tenth.", "Spin–orbit coupling is left out, which can move the gradients at and beside Bi and I. In our tests it moved some heavy elements' by next to nothing, and Bi's in Bi₂Se₃ by over half.", "The remaining notes are on the crystal's structure and ground state.", "Without spin–orbit coupling, the gap in r²SCAN+rVV10 of a compound of Pb, Bi or Po can be far wider than the real one, as it is in PbTe and Bi₂Te₃.", "With spin–orbit coupling a gap in r²SCAN+rVV10 is usually too narrow, so it needn't be nearer the real one than the gap without."], "values": {"sites": {"Cs1": {"Vzz_1e21_V_per_m2": 3.49, "asymmetry": 0.0, "isotope": "133Cs", "quadrupole_coupling_size_MHz": 0.289, "highest_NQR_line_MHz": 0.062}, "Cs2": {"Vzz_1e21_V_per_m2": -1.83, "asymmetry": 0.0, "isotope": "133Cs", "quadrupole_coupling_size_MHz": 0.152, "highest_NQR_line_MHz": 0.032}, "Bi": {"Vzz_1e21_V_per_m2": -6.63, "asymmetry": 0.0, "Vzz_axis": "along c", "isotope": "209Bi", "quadrupole_coupling_size_MHz": 67.6, "highest_NQR_line_MHz": 11.3}, "I": {"Vzz_1e21_V_per_m2": 36.2, "asymmetry": 0.11, "isotope": "127I", "quadrupole_coupling_size_MHz": 603, "highest_NQR_line_MHz": 180}, "Cl": {"Vzz_1e21_V_per_m2": 12.3, "asymmetry": 0.01, "isotope": "35Cl", "quadrupole_coupling_size_MHz": 24.4, "highest_NQR_line_MHz": 12.2}}}, "structure": {"cell": {"a": 8.09, "c": 9.84}, "sites": [["Cs", "1a", 0, 0, 0], ["Cs", "2d", "1/3", "2/3", 0.3472], ["Bi", "2d", "1/3", "2/3", 0.7839], ["I", "3e", 0.5, 0, 0], ["Cl", "6i", 0.1766, 0.8234, 0.6454]], "relaxed_in": "r²SCAN+rVV10", "starting_structure": "a calculated one, made by putting other elements into a structure from the Materials Project or the Crystallography Open Database and relaxing it with the learned potential PET-OMat"}, "ground_state": {"method": "r²SCAN+rVV10", "program": "dft", "energy_above_hull_meV_per_atom": 63, "magnetic_order": "none"}, "notes_on_the_results": {"notes": ["By Löwdin's projections, Bi's p orbital along the axis of Vzz holds 0.70 electrons, and the two across it 0.66 each on average. These counts move charge from anions to cations, so they compare only between sites with like neighbours, and to about 0.03 electron. In our tests an imbalance of under 0.2 electron followed the gradient poorly.", "The remaining notes are on the crystal's structure and ground state.", "The crystal's relaxation began in space group P321 with 14 atoms in the primitive cell, and ended within 0.03 Å of the higher symmetry of space group P-3m1."]}, "run_times": {"this_property": ["r²SCAN+rVV10 single point with electric field gradients (14 atoms, 100 k-points, 800 eV cutoff): 2.4 min on 4 vCPUs (Intel Xeon).", "r²SCAN+rVV10 single point (14 atoms, 100 k-points): 62 s on 4 vCPUs (Intel Xeon).", "Together these used 14 vCPU-minutes."]}}